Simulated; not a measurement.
{"material": "amorphous Si₀.₉Hf₀.₁O₂ on SiGe", "family": "amorphous insulators on silicon, germanium and other cubic channels", "design": {"channel": "SiGe", "host": "Si", "guest": "Hf", "share": 0.1, "nitrogen": 0}, "what": "one periodic stack of amorphous Si₀.₉Hf₀.₁O₂ and SiGe(001), with two interfaces", "formula": "Hf4Ge44O104Si84", "method": "A stack is periodic, with two abrupt interfaces on SiGe(001), and has no native oxide, interlayer, hydrogen or fixed charge. The insulator has just enough extra anions to take the electrons of the faces' cut bonds. The channel is an unstrained, ordered cell of eight atoms, and not a random alloy. The insulator was melted and quenched between the faces by the learned potential PET-MAD, with every mass set to 25 u, under restraints that keep the channel whole, its back bonds free of anions, the anions apart and the film unpolarised. Then r²SCAN relaxed it for up to about eight steps at one k-point, with the channel's inner planes held, and lined up the two sides by the potentials at their atoms. The insulator's edges are medians over 6 cells of the glass alone, which PET-MAD quenched and r²SCAN relaxed. They are from PBE0 with 1/ε∞ of exact exchange, in one snapshot of PET-MAD's zero-point and 300 K vibrations. The channel's edges are HSE06's at r²SCAN's lattice, with the valence edge raised as spin–orbit coupling raises r²SCAN's. The code is our DFT code, but for the channel's lattice and spin–orbit shift and the glass's ε∞, which are VASP's.", "check_against_measurements": {"summary": "This method failed its check, against internal photoemission from one group on 12 channels and photoemission from seven groups on silicon. Between channels, a change in the insulator's conduction edge over the channel's valence edge was 0.68 eV off (root mean square), where 0.5 was allowed and predicting no change gives 0.70. A change of insulator was 0.69 eV off for electrons, against 0.64, and 0.87 for holes, against 0.92. Without silica, both were about twice as far off as predicting no change. Against internal photoemission, the conduction edges of insulators other than silica lay 0.5 eV too low on silicon, on average, and 0.5 eV too high on germanium. Barriers for holes were 0.7 eV too high on average, and Al₂O₃'s and HfO₂'s on silicon 0.9 to 2.3 eV too high. Nine of the alloy channels weren't compared, SiGe among them. The channel's gap, which the barrier for electrons subtracts, is unchecked, as are the density, the permittivity and the bonds.", "properties": {}}, "caveats": ["The potential feels no long-range field, and it sets where the ions near the interface end up, and so the interface's dipole. Melting eight pairs again in r²SCAN moved their mean barriers by up to 0.7 eV, and the standard errors leave that out.", "A stack has a gap if r²SCAN gives it over 0.3 eV at its one k-point. The others are averaged in, and the mean is unsound if they are the majority.", "By our own rule, a cell is partly crystallised if its cations' strongest Bragg peak is over half a perfect crystal's. Glassy ones have 0.15 to 0.4 of it, and some lie between.", "The hybrid's gaps of these glasses can miss those of real films by about 2 eV either way. Silica's is 9.9 eV against a measured 8.9 (Afanas'ev and Stesmans, 2000)."], "this_stack": {"electron_barrier_ev": 2.424, "hole_barrier_ev": 5.828, "r2scan_gap_at_one_k_point_ev": 0.042}, "mean_of_all_stacks": {"electron_barrier_ev": 3.207, "hole_barrier_ev": 5.045, "percent_with_a_gap": 70.0}, "partly_crystallised": false, "strongest_bragg_peak_of_the_cations": 0.2, "mean_atom_of_the_channel_faces": {"bonds_to_insulator_anions": 2.0, "bonds_to_insulator_cations": 0.0, "bonds_along_the_face": 0.0, "share_with_under_four_bonds": 0.125}, "largest_force_left_ev_angstrom": 0.105, "quench_ps": 13.8, "structure_from_learned_potential": {"lattice_angstrom": [[11.106, 0.0, 0.0], [0.0, 11.106, 0.0], [0.0, 0.0, 31.506]], "sites_fractional": [["Si", 0.025, 0.0149, 0.4398], ["Ge", 0.221, 0.2129, 0.4224], ["Si", 0.0253, 0.5887, 0.4589], ["Ge", 0.253, 0.7326, 0.4453], ["Si", 0.5958, 0.0084, 0.4639], ["Ge", 0.7399, 0.2435, 0.4396], ["Si", 0.5103, 0.5171, 0.446], ["Ge", 0.7227, 0.7136, 0.432], ["Si", 0.1054, 0.3841, 0.4], ["Ge", 0.3998, 0.1022, 0.4004], ["Si", 0.1276, 0.8694, 0.3988], ["Ge", 0.3858, 0.6234, 0.3972], ["Si", 0.6139, 0.3781, 0.3992], ["Ge", 0.8827, 0.1233, 0.3969], ["Si", 0.62, 0.8844, 0.4001], ["Ge", 0.893, 0.6136, 0.3967], ["Si", 0.0043, 0.252, 0.3528], ["Ge", 0.2482, 0.0005, 0.3539], ["Si", 0.004, 0.7506, 0.353], ["Ge", 0.2453, 0.4973, 0.3549], ["Si", 0.4992, 0.2481, 0.3538], ["Ge", 0.7488, 0.9997, 0.3536], ["Si", 0.5029, 0.756, 0.3539], ["Ge", 0.7475, 0.4956, 0.354], ["Si", 0.1223, 0.125, 0.3084], ["Ge", 0.3778, 0.375, 0.3084], ["Si", 0.1223, 0.625, 0.3084], ["Ge", 0.3778, 0.875, 0.3084], ["Si", 0.6223, 0.125, 0.3084], ["Ge", 0.8778, 0.375, 0.3084], ["Si", 0.6223, 0.625, 0.3084], ["Ge", 0.8778, 0.875, 0.3084], ["Si", 0.0027, 0.0, 0.2644], ["Ge", 0.2472, 0.25, 0.2644], ["Si", 0.0027, 0.5, 0.2644], ["Ge", 0.2472, 0.75, 0.2644], ["Si", 0.5027, 0.0, 0.2644], ["Ge", 0.7472, 0.25, 0.2644], ["Si", 0.5027, 0.5, 0.2644], ["Ge", 0.7472, 0.75, 0.2644], ["Si", 0.1223, 0.375, 0.2203], ["Ge", 0.3778, 0.125, 0.2203], ["Si", 0.1223, 0.875, 0.2203], ["Ge", 0.3778, 0.625, 0.2203], ["Si", 0.6223, 0.375, 0.2203], ["Ge", 0.8778, 0.125, 0.2203], ["Si", 0.6223, 0.875, 0.2203], ["Ge", 0.8778, 0.625, 0.2203], ["Si", 0.0027, 0.25, 0.1762], ["Ge", 0.2472, 0.0, 0.1762], ["Si", 0.0027, 0.75, 0.1762], ["Ge", 0.2472, 0.5, 0.1762], ["Si", 0.5027, 0.25, 0.1762], ["Ge", 0.7472, 0.0, 0.1762], ["Si", 0.5027, 0.75, 0.1762], ["Ge", 0.7472, 0.5, 0.1762], ["Si", 0.1223, 0.125, 0.1322], ["Ge", 0.3778, 0.375, 0.1322], ["Si", 0.1223, 0.625, 0.1322], ["Ge", 0.3778, 0.875, 0.1322], ["Si", 0.6223, 0.125, 0.1322], ["Ge", 0.8778, 0.375, 0.1322], ["Si", 0.6223, 0.625, 0.1322], ["Ge", 0.8778, 0.875, 0.1322], ["Si", 0.0017, 0.0039, 0.0863], ["Ge", 0.2524, 0.2452, 0.0874], ["Si", 0.9978, 0.503, 0.0925], ["Ge", 0.2532, 0.7473, 0.0879], ["Si", 0.4997, 0.0045, 0.0879], ["Ge", 0.7493, 0.2487, 0.0869], ["Si", 0.4977, 0.5025, 0.0892], ["Ge", 0.7493, 0.7455, 0.0866], ["Si", 0.125, 0.3872, 0.053], ["Ge", 0.3867, 0.1321, 0.0395], ["Si", 0.1237, 0.8709, 0.0459], ["Ge", 0.3908, 0.6312, 0.0416], ["Si", 0.6075, 0.3696, 0.048], ["Ge", 0.8864, 0.1359, 0.0387], ["Si", 0.6206, 0.8775, 0.0459], ["Ge", 0.8676, 0.5999, 0.0446], ["Si", 0.0277, 0.2792, 0.0011], ["Ge", 0.2745, 0.9731, 0.0011], ["Si", 0.0162, 0.7169, 0.0102], ["Ge", 0.2306, 0.5201, 0.0061], ["Si", 0.5284, 0.2443, 0.9914], ["Ge", 0.7248, 0.018, 0.0002], ["Si", 0.4961, 0.7762, 0.9958], ["Ge", 0.7032, 0.4995, 0.9977], ["O", 0.9529, 0.8743, 0.8334], ["Si", 0.0222, 0.4101, 0.7077], ["Si", 0.2134, 0.7232, 0.7712], ["O", 0.6632, 0.6191, 0.8818], ["Si", 0.9161, 0.8146, 0.4954], ["Si", 0.8386, 0.3092, 0.9416], ["Si", 0.6865, 0.3209, 0.6532], ["O", 0.0097, 0.3334, 0.5361], ["O", 0.3667, 0.3972, 0.8444], ["O", 0.3983, 0.1621, 0.5882], ["O", 0.7444, 0.3452, 0.9782], ["O", 0.23, 0.0184, 0.9494], ["Si", 0.9129, 0.1802, 0.6669], ["O", 0.6377, 0.8354, 0.6741], ["O", 0.059, 0.9399, 0.5892], ["O", 0.6203, 0.6079, 0.4583], ["Si", 0.4537, 0.29, 0.6014], ["Si", 0.1348, 0.2981, 0.5568], ["Si", 0.9404, 0.0857, 0.904], ["O", 0.2529, 0.7539, 0.5959], ["O", 0.7985, 0.3628, 0.8968], ["Si", 0.7547, 0.0826, 0.8302], ["Si", 0.5484, 0.6854, 0.9044], ["Si", 0.9437, 0.6254, 0.6586], ["O", 0.4416, 0.2634, 0.7144], ["O", 0.7406, 0.226, 0.8287], ["Si", 0.0174, 0.0784, 0.586], ["Si", 0.5685, 0.6228, 0.7495], ["Si", 0.472, 0.3144, 0.8259], ["O", 0.8602, 0.7664, 0.8984], ["O", 0.136, 0.3491, 0.6063], ["O", 0.9446, 0.5025, 0.4887], ["O", 0.0367, 0.3631, 0.7545], ["O", 0.0728, 0.0002, 0.7653], ["O", 0.2847, 0.8596, 0.7583], ["O", 0.0179, 0.7214, 0.4824], ["Si", 0.5697, 0.9637, 0.6796], ["O", 0.3386, 0.5543, 0.5643], ["O", 0.959, 0.9497, 0.4802], ["O", 0.6927, 0.663, 0.726], ["O", 0.1485, 0.909, 0.6927], ["O", 0.1409, 0.2054, 0.9812], ["Si", 0.2232, 0.3434, 0.6462], ["Si", 0.7146, 0.3455, 0.855], ["O", 0.9692, 0.9598, 0.9269], ["O", 0.2521, 0.3532, 0.5324], ["O", 0.4298, 0.4758, 0.4882], ["O", 0.4525, 0.5803, 0.9116], ["O", 0.5187, 0.0111, 0.6351], ["Si", 0.0708, 0.9114, 0.8072], ["O", 0.3829, 0.8624, 0.9854], ["O", 0.2164, 0.6405, 0.7286], ["O", 0.9668, 0.3548, 0.9621], ["Si", 0.5933, 0.7384, 0.5752], ["Si", 0.3514, 0.6511, 0.6022], ["Hf", 0.361, 0.429, 0.9091], ["O", 0.3158, 0.6012, 0.6509], ["O", 0.1242, 0.116, 0.4552], ["O", 0.6635, 0.0526, 0.704], ["O", 0.4775, 0.3681, 0.5593], ["O", 0.6949, 0.988, 0.501], ["O", 0.821, 0.6821, 0.8231], ["O", 0.5254, 0.8029, 0.8748], ["O", 0.0858, 0.7818, 0.7803], ["Si", 0.5412, 0.3595, 0.7325], ["Si", 0.7786, 0.5233, 0.5928], ["Si", 0.8902, 0.3899, 0.5147], ["O", 0.0441, 0.66, 0.8564], ["Si", 0.7851, 0.0226, 0.7315], ["O", 0.5124, 0.5032, 0.7278], ["O", 0.2578, 0.6603, 0.814], ["O", 0.6106, 0.152, 0.4553], ["O", 0.9292, 0.7817, 0.9767], ["Hf", 0.7749, 0.9547, 0.5531], ["O", 0.4952, 0.9037, 0.7985], ["O", 0.6905, 0.6294, 0.5774], ["O", 0.0721, 0.1473, 0.9019], ["O", 0.1726, 0.5894, 0.4575], ["O", 0.9746, 0.3077, 0.6781], ["O", 0.4148, 0.1834, 0.8171], ["O", 0.1284, 0.4694, 0.8149], ["Si", 0.404, 0.0221, 0.6024], ["O", 0.4049, 0.0023, 0.8691], ["O", 0.874, 0.0709, 0.8596], ["O", 0.7878, 0.219, 0.6453], ["O", 0.4615, 0.9443, 0.7139], ["O", 0.7521, 0.9252, 0.9544], ["O", 0.4779, 0.3209, 0.9534], ["O", 0.3588, 0.3657, 0.6314], ["Si", 0.1865, 0.9758, 0.7347], ["O", 0.6613, 0.3353, 0.704], ["Si", 0.3034, 0.2285, 0.7243], ["O", 0.5715, 0.3342, 0.8652], ["O", 0.7769, 0.0493, 0.7811], ["O", 0.2237, 0.2363, 0.6803], ["Si", 0.7065, 0.5977, 0.8331], ["O", 0.5237, 0.7588, 0.5299], ["O", 0.597, 0.6179, 0.7996], ["O", 0.276, 0.09, 0.7384], ["O", 0.8068, 0.4369, 0.5536], ["O", 0.9494, 0.5333, 0.6993], ["O", 0.7198, 0.4502, 0.6327], ["O", 0.883, 0.0897, 0.5678], ["Hf", 0.275, 0.1177, 0.8489], ["O", 0.4638, 0.7239, 0.7441], ["Si", 0.5158, 0.9313, 0.85], ["Si", 0.7472, 0.7758, 0.7003], ["O", 0.5704, 0.2694, 0.6294], ["Si", 0.3725, 0.4408, 0.5337], ["O", 0.5508, 0.3441, 0.783], ["O", 0.7863, 0.7728, 0.4789], ["O", 0.1751, 0.9654, 0.8365], ["O", 0.2221, 0.5348, 0.889], ["O", 0.9073, 0.5707, 0.6135], ["Si", 0.165, 0.5791, 0.8462], ["O", 0.8544, 0.1643, 0.9359], ["O", 0.4031, 0.9357, 0.5614], ["O", 0.0077, 0.1172, 0.6361], ["Si", 0.1842, 0.1513, 0.9357], ["O", 0.3074, 0.7938, 0.4957], ["O", 0.6608, 0.8619, 0.5876], ["O", 0.1599, 0.4531, 0.6811], ["O", 0.2642, 0.4332, 0.9632], ["O", 0.1257, 0.1533, 0.5629], ["O", 0.1202, 0.632, 0.9906], ["O", 0.8912, 0.0996, 0.7089], ["O", 0.8117, 0.297, 0.4874], ["Si", 0.9238, 0.7415, 0.8526], ["Si", 0.4223, 0.8605, 0.5171], ["O", 0.6136, 0.1258, 0.9832], ["O", 0.8559, 0.7338, 0.6697], ["O", 0.4865, 0.7003, 0.6085], ["O", 0.4695, 0.9628, 0.4844], ["O", 0.282, 0.2181, 0.9056], ["O", 0.0871, 0.6756, 0.6577], ["O", 0.8062, 0.8779, 0.7302], ["O", 0.6453, 0.0046, 0.8505], ["O", 0.7499, 0.4606, 0.827], ["O", 0.2884, 0.9933, 0.6308], ["O", 0.2614, 0.3318, 0.7572], ["Hf", 0.1654, 0.8714, 0.6301], ["Si", 0.1467, 0.3445, 0.7904], ["O", 0.5695, 0.7362, 0.9536], ["Si", 0.8725, 0.8564, 0.9381], ["O", 0.1504, 0.227, 0.8187], ["Si", 0.2, 0.6015, 0.6801], ["Si", 0.4384, 0.8627, 0.7549], ["O", 0.8914, 0.8277, 0.5456]]}, "structure_after_r2scan": {"lattice_angstrom": [[11.106, 0.0, 0.0], [0.0, 11.106, 0.0], [0.0, 0.0, 31.506]], "sites_fractional": [["Si", 0.0241, 0.0154, 0.4369], ["Ge", 0.2222, 0.2114, 0.4205], ["Si", 0.0192, 0.5958, 0.458], ["Ge", 0.2515, 0.734, 0.444], ["Si", 0.6037, 0.0023, 0.4628], ["Ge", 0.7413, 0.2423, 0.4373], ["Si", 0.5115, 0.5151, 0.443], ["Ge", 0.7241, 0.7123, 0.4308], ["Si", 0.1087, 0.3816, 0.399], ["Ge", 0.4001, 0.1015, 0.3994], ["Si", 0.1276, 0.8687, 0.3981], ["Ge", 0.3836, 0.624, 0.3966], ["Si", 0.6143, 0.3745, 0.3982], ["Ge", 0.8827, 0.1242, 0.3953], ["Si", 0.6244, 0.8817, 0.399], ["Ge", 0.8932, 0.6145, 0.3958], ["Si", 0.0047, 0.2522, 0.3519], ["Ge", 0.2475, 0.9997, 0.3533], ["Si", 0.004, 0.7507, 0.3523], ["Ge", 0.2451, 0.4969, 0.3541], ["Si", 0.4982, 0.2467, 0.3531], ["Ge", 0.7493, 0.9993, 0.3526], ["Si", 0.5027, 0.7557, 0.3536], ["Ge", 0.747, 0.4947, 0.3537], ["Si", 0.1223, 0.125, 0.3084], ["Ge", 0.3778, 0.375, 0.3084], ["Si", 0.1223, 0.625, 0.3084], ["Ge", 0.3778, 0.875, 0.3084], ["Si", 0.6223, 0.125, 0.3084], ["Ge", 0.8778, 0.375, 0.3084], ["Si", 0.6223, 0.625, 0.3084], ["Ge", 0.8778, 0.875, 0.3084], ["Si", 0.0027, 0.0, 0.2644], ["Ge", 0.2472, 0.25, 0.2644], ["Si", 0.0027, 0.5, 0.2644], ["Ge", 0.2472, 0.75, 0.2644], ["Si", 0.5027, 0.0, 0.2644], ["Ge", 0.7472, 0.25, 0.2644], ["Si", 0.5027, 0.5, 0.2644], ["Ge", 0.7472, 0.75, 0.2644], ["Si", 0.1223, 0.375, 0.2203], ["Ge", 0.3778, 0.125, 0.2203], ["Si", 0.1223, 0.875, 0.2203], ["Ge", 0.3778, 0.625, 0.2203], ["Si", 0.6223, 0.375, 0.2203], ["Ge", 0.8778, 0.125, 0.2203], ["Si", 0.6223, 0.875, 0.2203], ["Ge", 0.8778, 0.625, 0.2203], ["Si", 0.0027, 0.25, 0.1762], ["Ge", 0.2472, 0.0, 0.1762], ["Si", 0.0027, 0.75, 0.1762], ["Ge", 0.2472, 0.5, 0.1762], ["Si", 0.5027, 0.25, 0.1762], ["Ge", 0.7472, 0.0, 0.1762], ["Si", 0.5027, 0.75, 0.1762], ["Ge", 0.7472, 0.5, 0.1762], ["Si", 0.1223, 0.125, 0.1322], ["Ge", 0.3778, 0.375, 0.1322], ["Si", 0.1223, 0.625, 0.1322], ["Ge", 0.3778, 0.875, 0.1322], ["Si", 0.6223, 0.125, 0.1322], ["Ge", 0.8778, 0.375, 0.1322], ["Si", 0.6223, 0.625, 0.1322], ["Ge", 0.8778, 0.875, 0.1322], ["Si", 0.0022, 0.0038, 0.0855], ["Ge", 0.2527, 0.2445, 0.0871], ["Si", 0.9991, 0.5003, 0.0926], ["Ge", 0.2529, 0.7477, 0.0872], ["Si", 0.499, 0.0049, 0.0872], ["Ge", 0.7512, 0.248, 0.0866], ["Si", 0.4977, 0.502, 0.0886], ["Ge", 0.7468, 0.7488, 0.0869], ["Si", 0.1259, 0.3866, 0.0519], ["Ge", 0.3841, 0.1296, 0.0375], ["Si", 0.1245, 0.872, 0.0438], ["Ge", 0.3899, 0.6299, 0.04], ["Si", 0.6042, 0.3641, 0.0475], ["Ge", 0.8867, 0.136, 0.037], ["Si", 0.6201, 0.8795, 0.0443], ["Ge", 0.8758, 0.6117, 0.0458], ["Si", 0.0272, 0.2789, 0.0007], ["Ge", 0.2769, 0.9685, 0.9987], ["Si", 0.0208, 0.7198, 0.0073], ["Ge", 0.2278, 0.5203, 0.0053], ["Si", 0.5243, 0.2429, 0.9908], ["Ge", 0.7233, 0.0213, 0.9989], ["Si", 0.4966, 0.7755, 0.9955], ["Ge", 0.7215, 0.4932, 0.0053], ["O", 0.9507, 0.8723, 0.8281], ["Si", 0.0204, 0.4117, 0.7068], ["Si", 0.2162, 0.722, 0.7694], ["O", 0.6629, 0.6149, 0.8811], ["Si", 0.9111, 0.8217, 0.494], ["Si", 0.8456, 0.3147, 0.9383], ["Si", 0.6881, 0.3182, 0.6528], ["O", 0.019, 0.3282, 0.5289], ["O", 0.3788, 0.3953, 0.845], ["O", 0.4122, 0.1582, 0.5837], ["O", 0.743, 0.3694, 0.9681], ["O", 0.2332, 0.0178, 0.9466], ["Si", 0.9115, 0.1827, 0.6675], ["O", 0.6395, 0.8347, 0.6732], ["O", 0.0582, 0.9392, 0.5905], ["O", 0.6221, 0.6051, 0.4556], ["Si", 0.4562, 0.2889, 0.5988], ["Si", 0.1369, 0.2956, 0.5547], ["Si", 0.9414, 0.0851, 0.9048], ["O", 0.2634, 0.7549, 0.5944], ["O", 0.8188, 0.3531, 0.89], ["Si", 0.7583, 0.0793, 0.8294], ["Si", 0.5497, 0.6836, 0.9047], ["Si", 0.9474, 0.6253, 0.6571], ["O", 0.4397, 0.2671, 0.7114], ["O", 0.7564, 0.2227, 0.8215], ["Si", 0.0184, 0.0786, 0.5876], ["Si", 0.5728, 0.6225, 0.7488], ["Si", 0.477, 0.3061, 0.8261], ["O", 0.8579, 0.7752, 0.895], ["O", 0.1321, 0.3507, 0.6039], ["O", 0.9418, 0.5077, 0.4884], ["O", 0.0374, 0.359, 0.7524], ["O", 0.0738, 0.9977, 0.7614], ["O", 0.289, 0.8582, 0.7571], ["O", 0.0137, 0.7282, 0.4813], ["Si", 0.5728, 0.963, 0.6798], ["O", 0.3366, 0.552, 0.5611], ["O", 0.9533, 0.9543, 0.477], ["O", 0.6972, 0.6629, 0.7249], ["O", 0.1611, 0.9062, 0.6905], ["O", 0.1371, 0.2019, 0.9798], ["Si", 0.2195, 0.3418, 0.644], ["Si", 0.7257, 0.337, 0.8508], ["O", 0.972, 0.9598, 0.9276], ["O", 0.2575, 0.3466, 0.5311], ["O", 0.4302, 0.4719, 0.4852], ["O", 0.4501, 0.5813, 0.9097], ["O", 0.5235, 0.0098, 0.6347], ["Si", 0.0707, 0.9093, 0.8035], ["O", 0.386, 0.8606, 0.9805], ["O", 0.2224, 0.6398, 0.7263], ["O", 0.9707, 0.3572, 0.961], ["Si", 0.5991, 0.7271, 0.5738], ["Si", 0.3546, 0.645, 0.6001], ["Hf", 0.3601, 0.4277, 0.9101], ["O", 0.3151, 0.5937, 0.6479], ["O", 0.1251, 0.1142, 0.452], ["O", 0.6676, 0.05, 0.7042], ["O", 0.4817, 0.3693, 0.5573], ["O", 0.6977, 0.9889, 0.5026], ["O", 0.8214, 0.6778, 0.8218], ["O", 0.5325, 0.8032, 0.8749], ["O", 0.0878, 0.7805, 0.7759], ["Si", 0.5415, 0.3576, 0.7318], ["Si", 0.7875, 0.516, 0.5921], ["Si", 0.895, 0.3883, 0.5124], ["O", 0.0447, 0.6631, 0.8535], ["Si", 0.7901, 0.02, 0.7315], ["O", 0.5176, 0.5024, 0.7271], ["O", 0.2589, 0.6599, 0.8122], ["O", 0.6159, 0.1457, 0.4531], ["O", 0.9283, 0.7706, 0.9721], ["Hf", 0.7717, 0.9584, 0.5558], ["O", 0.4993, 0.9002, 0.7982], ["O", 0.6997, 0.6204, 0.5746], ["O", 0.0745, 0.1437, 0.8996], ["O", 0.1663, 0.593, 0.4551], ["O", 0.9659, 0.3153, 0.6759], ["O", 0.4097, 0.1803, 0.8158], ["O", 0.1285, 0.4718, 0.8116], ["Si", 0.4127, 0.0202, 0.6002], ["O", 0.4024, 0.9984, 0.8672], ["O", 0.8719, 0.0651, 0.8609], ["O", 0.7852, 0.2121, 0.6446], ["O", 0.4635, 0.9439, 0.7135], ["O", 0.7531, 0.928, 0.9526], ["O", 0.4756, 0.3202, 0.9519], ["O", 0.354, 0.359, 0.6272], ["Si", 0.1923, 0.9741, 0.7332], ["O", 0.6617, 0.3323, 0.7032], ["Si", 0.3027, 0.23, 0.7227], ["O", 0.5853, 0.3133, 0.8625], ["O", 0.7805, 0.0313, 0.7815], ["O", 0.2203, 0.237, 0.6789], ["Si", 0.7065, 0.5946, 0.8327], ["O", 0.5287, 0.7495, 0.5286], ["O", 0.5987, 0.6195, 0.7988], ["O", 0.2787, 0.0904, 0.736], ["O", 0.8187, 0.4255, 0.5544], ["O", 0.953, 0.5382, 0.699], ["O", 0.7282, 0.446, 0.6324], ["O", 0.8851, 0.0918, 0.5688], ["Hf", 0.2725, 0.1151, 0.8492], ["O", 0.469, 0.7239, 0.7418], ["Si", 0.5176, 0.9304, 0.85], ["Si", 0.7509, 0.7743, 0.6983], ["O", 0.571, 0.2737, 0.628], ["Si", 0.3751, 0.4382, 0.5313], ["O", 0.5501, 0.3356, 0.7817], ["O", 0.7827, 0.7738, 0.4781], ["O", 0.1751, 0.9634, 0.8324], ["O", 0.2206, 0.5307, 0.8865], ["O", 0.916, 0.5661, 0.6121], ["Si", 0.1648, 0.5793, 0.8445], ["O", 0.8584, 0.168, 0.9359], ["O", 0.416, 0.9317, 0.5598], ["O", 0.0088, 0.1192, 0.6374], ["Si", 0.1844, 0.1504, 0.935], ["O", 0.3113, 0.7902, 0.4948], ["O", 0.6629, 0.8512, 0.5873], ["O", 0.1574, 0.4527, 0.6787], ["O", 0.2584, 0.4331, 0.9616], ["O", 0.1265, 0.1517, 0.5635], ["O", 0.1222, 0.6332, 0.987], ["O", 0.8918, 0.1064, 0.7103], ["O", 0.8127, 0.3005, 0.4846], ["Si", 0.9229, 0.743, 0.8505], ["Si", 0.4291, 0.8533, 0.5157], ["O", 0.6185, 0.1329, 0.9794], ["O", 0.8526, 0.7296, 0.665], ["O", 0.4932, 0.6832, 0.6065], ["O", 0.4772, 0.9519, 0.4818], ["O", 0.2805, 0.2194, 0.9044], ["O", 0.0904, 0.6758, 0.6557], ["O", 0.8187, 0.8778, 0.7247], ["O", 0.6421, 0.0115, 0.8493], ["O", 0.7465, 0.4577, 0.8237], ["O", 0.2919, 0.9963, 0.6263], ["O", 0.2611, 0.3336, 0.7553], ["Hf", 0.1732, 0.871, 0.6285], ["Si", 0.1474, 0.3442, 0.789], ["O", 0.5732, 0.7296, 0.9539], ["Si", 0.8724, 0.8572, 0.9371], ["O", 0.1512, 0.2257, 0.8167], ["Si", 0.2018, 0.5995, 0.6784], ["Si", 0.4425, 0.8613, 0.7546], ["O", 0.8897, 0.8373, 0.5442]]}, "definitions": "The barrier for holes is the channel's valence edge less the insulator's, and that for electrons is the insulator's conduction edge less the channel's. By our own rule, the glass's valence edge passes over one filled level for every 20 anions, which in oxides usually puts it 0.2 to 0.7 eV under the highest, and with nitrogen can put it further. Its conduction edge passes over up to as many empty levels that are spread over fewer than ten atoms.", "run_times": ["r²SCAN and HSE06 on the channel's crystal in our DFT code (8 atoms): 40 s on 16 vCPUs (AMD EPYC).", "melt, quench and vibrations of the glass with PET-MAD, 6 runs (114 atoms): 2,569 to 2,647 s each on 4 vCPUs (AMD EPYC).", "r²SCAN relaxation of the glass in our DFT code, 6 runs (114 atoms): 123 to 323 s each on 16 vCPUs (AMD EPYC, Intel Xeon).", "levels of the glass in our DFT code, once with HSE06 and twice with dielectric-dependent PBE0, 6 runs (114 atoms): 223 to 369 s each on 16 vCPUs (AMD EPYC, Intel Xeon).", "melt and quench of the insulator on the channel with PET-MAD, 10 runs (236 atoms): 541 to 1,343 s each on 16 vCPUs (AMD EPYC, Intel Xeon).", "r²SCAN relaxation of the stack in our DFT code, 10 runs (236 atoms): 123 to 351 s each on 16 vCPUs (AMD EPYC, Intel Xeon)."]}